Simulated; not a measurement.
{"formula": "Pt3Cu2", "space_group": "P-3m1", "property": "electric field gradients and quadrupole couplings", "method": {"name": "r²SCAN", "program": "our DFT code", "known_error": "In our tests on 74 crystals, 83 quadrupole couplings of various elements lay typically 10% from the measured ones, and within 25% four times in five, though small ones can be far off."}, "notes": ["The gradients are for atoms at rest. Vzz is the tensor's principal value of largest size. A coupling is the size of eQVzz/h, for the isotope's tabulated quadrupole moment Q (Stone, IAEA, INDC(NDS)-0833, 2021). A site's number counts its element's sites in the structure's order. The gradients are calculated with harder PAW data than usual, which can change the gradients at elements other than Pt by about a tenth.", "Spin–orbit coupling is left out, which can move the gradients at and beside Pt. In our tests it moved some heavy elements' by next to nothing, and Bi's in Bi₂Se₃ by over half."], "caution": "Some of these results are doubtful; see the notes after them.", "structure": {"cell": {"a": 2.712, "c": 10.993}, "sites": [["Pt", "1a", 0, 0, 0], ["Pt", "2d", "1/3", "2/3", 0.387], ["Cu", "2d", "1/3", "2/3", 0.8061]], "relaxed_in": "r²SCAN", "starting_structure": "a calculated one from the Alexandria database"}, "values": {"sites": {"Cu": {"Vzz_1e21_V_per_m2": -2.08, "asymmetry": 0.0, "isotope": "63Cu", "quadrupole_coupling_size_MHz": 11.0, "highest_NQR_line_MHz": 5.52}}}, "ground_state": {"method": "r²SCAN", "program": "our DFT code", "energy_above_hull_meV_per_atom": 31, "magnetic_order": "none"}, "notes_on_the_results": {"notes": ["At Pt1, a coarser mesh of k-points changes the gradient by 14%.", "At Pt2, a coarser mesh of k-points changes the gradient by 20%.", "By Löwdin's projections, Pt1's d orbitals hold 9.06 electrons, and dxy + dx²−y² − (dxz + dyz)/2 − dz² is −0.25, with z along the axis of Vzz; Pt2's d orbitals hold 9.03 electrons, and dxy + dx²−y² − (dxz + dyz)/2 − dz² is −0.28, with z along the axis of Vzz. These counts move charge from anions to cations, so they compare only between sites with like neighbours, and to about 0.03 electron. A positive imbalance makes Vzz more positive, but uneven p orbitals, which aren't counted, often outweigh it.", "The gradient at Pt1 and Pt2 is what is left of large parts that cancel. In our repeats of gradients over 0.3 × 10²¹ V/m² that passed our other checks, our DFT code's and VASP's sizes differed by over a quarter at 3 of 36 sites of Pd and 12 of 55 of Pt.", "At Cu, a coarser mesh of k-points may change the gradient by up to a quarter, or by 0.04 × 10²¹ V/m² where it is small.", "The remaining notes are on the crystal's structure and ground state.", "Another structure of this formula, one from Alexandria in space group R-3m, lies 13 meV per atom below the crystal."]}, "run_times": {"this_property": ["Our DFT code, r²SCAN single point with electric field gradients (5 atoms, 7,200 k-points, 800 eV cutoff): 14 s on 16 vCPUs (AMD EPYC).", "Our DFT code, r²SCAN single point with electric field gradients (5 atoms, 3,174 k-points, 800 eV cutoff): 43 s on 4 vCPUs (Intel Xeon).", "Our DFT code, r²SCAN single point (5 atoms, 1,620 k-points): 12 s on 4 vCPUs (AMD EPYC).", "Together these used 7.4 vCPU-minutes."]}}